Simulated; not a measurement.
{"series": "Films of WC (WC type) with diffuse faces", "what_changes": "the face and the current's direction", "about": "These values are gathered from the members' own records, and the series may have further members that aren't given here. A pair of members is compared in the methods that have both. The methods disagree on it if two put it in opposite orders, each by more than any stated margin, and it's otherwise too close to tell if one is within that margin. Signs are counted likewise. A percentage is null where the mean size is within the margin. Agreement between methods doesn't show that they're right.", "quantities": [{"quantity": "the resistivity at 10 nm and 295 K, in µΩ cm", "methods_and_checks": ["Plane-wave PAW DFT, on perfect crystals, each at its functional's own 0 K lattice. Each film or square line is a flawless single crystal at 295 K, with the bulk's bands, and with walls that are assumed to scatter every electron diffusely. Grain boundaries, liners, surface states and confinement are left out, so the narrowest widths only show that model's limit. It's solved in the relaxation-time approximation, in which each state takes the transport time of the nearest patch of the Fermi surface in the bulk's full Boltzmann solution for scattering by phonons. A mean is over 192 evenly spread orientations, as for long grains in series. This model passed its lab check on elemental metals' films. With diffuse faces the main method differed from 16 measured rises in resistivity of thin single-crystal films, of 6 elemental metals and nearly all from one laboratory, by 39% on average (12 too low), where our limit for passing is 50%, and gave about half of the one magnet's. It differed from 12 less certain values by a factor of 1.5 on average. An earlier study of this model missed a stricter limit on more films. Lines are unchecked. No compound has a firm check. The indices count a conventional cell whose a, b and c are 2.91, 2.91 and 2.84 Å."], "members": [{"member": "(0001), with the current along [11-20]", "r²SCAN": 20.1, "PBEsol": 16.6, "RPBE": 20.2, "r²SCAN with spin–orbit coupling": 24.6}, {"member": "(0001), with the current at right angles to [11-20]", "r²SCAN": 20.1, "PBEsol": 16.6, "RPBE": 20.2, "r²SCAN with spin–orbit coupling": 24.6}, {"member": "(10-10), with the current along [0001]", "r²SCAN": 23.5, "PBEsol": 20.0, "RPBE": 23.2, "r²SCAN with spin–orbit coupling": 25.9}, {"member": "(10-10), with the current at right angles to [0001]", "r²SCAN": 25.5, "PBEsol": 21.9, "RPBE": 25.7, "r²SCAN with spin–orbit coupling": 30.6}, {"member": "(11-20), with the current along [0001]", "r²SCAN": 23.6, "PBEsol": 20.0, "RPBE": 23.3, "r²SCAN with spin–orbit coupling": 26.6}, {"member": "(11-20), with the current at right angles to [0001]", "r²SCAN": 25.9, "PBEsol": 22.4, "RPBE": 26.1, "r²SCAN with spin–orbit coupling": 30.3}, {"member": "(10-11), with the current along [-12-10]", "r²SCAN": 24.6, "PBEsol": 20.9, "RPBE": 24.7, "r²SCAN with spin–orbit coupling": 29.7}, {"member": "(10-11), with the current at right angles to [-12-10]", "r²SCAN": 32.3, "PBEsol": 28.8, "RPBE": 32.3, "r²SCAN with spin–orbit coupling": 37.0}], "agreement": {"margin": 0.3, "all methods": {"on_each_member's_sign": {"agree": 8, "disagree": 0}, "on_each_pair's_order": {"agree": 25, "disagree": 0, "too_close_to_tell": 3}}, "PBEsol against r²SCAN": {"on_each_member's_sign": {"agree": 8, "disagree": 0}, "on_each_pair's_order": {"agree": 26, "disagree": 0, "too_close_to_tell": 2}, "mean_difference": -3.55, "mean_absolute_difference_as_percent_of_the_mean_size": 14.5, "mean_absolute_difference_in_changes_between_members_as_percent_of_their_mean_size": 1.8}, "RPBE against r²SCAN": {"on_each_member's_sign": {"agree": 8, "disagree": 0}, "on_each_pair's_order": {"agree": 26, "disagree": 0, "too_close_to_tell": 2}, "mean_difference": 0.0125, "mean_absolute_difference_as_percent_of_the_mean_size": 0.7, "mean_absolute_difference_in_changes_between_members_as_percent_of_their_mean_size": 5.2}, "r²SCAN with spin–orbit coupling against r²SCAN": {"on_each_member's_sign": {"agree": 8, "disagree": 0}, "on_each_pair's_order": {"agree": 25, "disagree": 0, "too_close_to_tell": 3}, "mean_difference": 4.21, "mean_absolute_difference_as_percent_of_the_mean_size": 17.2, "mean_absolute_difference_in_changes_between_members_as_percent_of_their_mean_size": 25.0}}}]}